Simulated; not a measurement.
{"formula": "VS2", "space_group": "P-3m1", "property": "effective masses", "method": {"name": "HSE06 without spin–orbit coupling or phonons, as the bare bands' conductivity masses, averaged over each edge's carriers at 300 K", "program": "dft"}, "notes": ["HSE06 can open a false gap in a magnetic chalcogenide, pnictide or intermetallic compound of V, Cr, Fe, Co or Ni that is really a metal, or make a real gap far too wide: in one of our tests three times the measured one.", "The remaining notes are on the crystal's structure and ground state.", "A real form can lie above another if it is made at high pressure or temperature. DFT can also misrank two forms, as r²SCAN puts rutile above anatase, and hcp Co above bcc.", "r²SCAN+rVV10 can give a metal moments that are too large, or that the real one lacks, and can choose the wrong order."], "caution": "Some of these results are doubtful; see the notes after them.", "structure": {"cell": {"a": 3.257, "c": 5.746}, "sites": [["V", "1a", 0, 0, 0], ["S", "2d", "1/3", "2/3", 0.2472]], "relaxed_in": "r²SCAN+rVV10", "starting_structure": "a calculated one from the Materials Project"}, "values": {"electron_mass_mₑ": 0.4, "electron_mass_in_the_lightest_direction_mₑ": 0.28, "electron_mass_in_the_heaviest_direction_mₑ": 3.9, "electron_density_of_states_mass_mₑ": 0.6, "effective_density_of_conduction_states_at_300_K_per_cm3": 1.2e+19, "hole_mass_mₑ": 0.28, "hole_mass_in_the_lightest_direction_mₑ": 0.19, "hole_mass_in_the_heaviest_direction_mₑ": 3.6, "hole_density_of_states_mass_mₑ": 0.52, "effective_density_of_valence_states_at_300_K_per_cm3": 9.3e+18}, "ground_state": {"method": "r²SCAN+rVV10", "program": "dft", "energy_above_hull_meV_per_atom": 27, "magnetic_order": "ferromagnetic", "kind_of_order_is_decided_in_this_method": false}, "notes_on_the_results": {"notes": ["Electrons at 300 K, from the DFT code's levels in HSE06, without spin–orbit coupling, which isn't set up here for magnets. The sums are on a k-mesh of 32,768 points, which is filled where there are carriers. HSE06's levels were found at 282 distinct points, and give a gap of 0.40 eV. The electrons lie in one valley at A. Another minimum is 0.18 eV further from the gap, in three valleys at L.", "Over all their valleys, the conductivity mass is 0.28 mₑ in the ab plane and 3.94 along c, with a harmonic mean of 0.40. The density-of-states mass is 0.60 mₑ, and so the complexity factor is 1.8, which is that mass over the conductivity mass's harmonic mean in all three directions, both unrounded, to the power 3/2. Somewhere among the calculated states within 0.1 eV of the edge and the valleys within 0.2 eV, the band meets the next of its spin.", "HSE06 can misplace one valley against another by 0.1 eV. The assured values, the least that are left with any one moved that far, though none beyond 0.2 eV is moved towards the edge, are 0.60 mₑ for the density-of-states mass and 1.7 for the complexity factor. With such a move either way, of the farther valleys too, or with none, the conductivity mass is estimated at 0.28 to 0.35 mₑ in whichever direction is then lightest, and 3.22 to 4.84 in the heaviest.", "The electrons' edge is of the majority spin. The density-of-states mass is that of one band with both spins which would hold as many carriers. The masses are averaged over any magnetic domains, with the moments held in their order, which a real crystal may have lost at 300 K.", "The least direct gap is only 0.56 eV. Light masses often go nearly as that gap, and then share HSE06's error in it. Their mean at 300 K can be well above the mass at the edge itself.", "Holes at 300 K, from the DFT code's levels in HSE06, without spin–orbit coupling, which isn't set up here for magnets. The sums are on a k-mesh of 51,200 points, which is filled where there are carriers. HSE06's levels were found at 110 distinct points, and give a gap of 0.40 eV. The holes lie in one valley at Γ.", "Over all their valleys, the conductivity mass is 0.19 mₑ in the ab plane and 3.58 along c, with a harmonic mean of 0.28. The density-of-states mass is 0.52 mₑ, and so the complexity factor is 2.5, which is that mass over the conductivity mass's harmonic mean in all three directions, both unrounded, to the power 3/2. Somewhere among the calculated states within 0.1 eV of the edge, the band meets the next of its spin.", "The holes' edge is of the minority spin. The density-of-states mass is that of one band with both spins which would hold as many carriers. The masses are averaged over any magnetic domains, with the moments held in their order, which a real crystal may have lost at 300 K.", "The remaining notes are on the crystal's structure and ground state.", "Another structure of this formula, one from the Materials Project in space group P6_3/mmc, lies 13 meV per atom below the crystal.", "The magnetic order is undecided, since the lowest states are too close to rank with confidence.", "The V ions lie on a symmetry axis and, by a rough count from the net moment, may have their d level partly filled, and no run started from a Jahn–Teller distortion that alternates from ion to ion. So r²SCAN+rVV10 could have missed a gap that needs such a distortion, or an order of the orbitals or charges.", "The ground state's bands, in r²SCAN+rVV10, touch or overlap only slightly, and that functional can close a real gap."], "on_the_method": {"known_error": "We have no test on magnets or on so narrow a gap, and in our tests on 15 crystals without moments and with gaps over 1 eV, HSE06's electron masses were typically 10% from the measured ones, while holes' are less sure."}}, "run_times": {"this_property": ["HSE06 single point with band energies, 26 runs (3 atoms, 320 k-points, spin-polarised): from 45 s (bands at 2 k-points) to 5.7 min (bands at 51 k-points) on 16 vCPUs, summing to 65 min.", "PBEsol+U single point, 5 runs (3 atoms, 75 k-points, spin-polarised): 1 to 6 s each on 4 vCPUs, summing to 17 s.", "PBEsol+U search for the lowest filling of the orbitals (3 atoms, 75 k-points, spin-polarised, light settings): 6 s on 4 vCPUs (AMD EPYC).", "Together these used 17 vCPU-hours."]}}